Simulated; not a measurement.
{"formula": "BaMgMoF7", "space_group": "P2_1/c", "property": "relaxed structure and formation energy", "method": {"name": "r²SCAN+U (U = 2.7 eV on Mo)", "program": "dft", "known_error": "On oxides and halides with a U in our tests, it missed measured formation enthalpies by 0.03 eV per atom and volumes by 1% on average. Its competing phases and elements may have used any of our builds. Put on one zero, their energies agreed within 0.13 meV per atom in nine of ten, but about one magnetic run in fifty ended in another state."}, "notes": ["A learned potential took the relaxation's first steps, and DFT finished it. No distortion of lower symmetry was looked for, except any that an order of spins or orbitals brings, so the crystal may be unstable against one.", "The hull is built from a list of measured and predicted phases of these elements, in the same method. Most of those were relaxed by a learned potential and then loosely by DFT, which in a few left the potential's cell as it was.", "The energies of the metals with a U, and of O₂, F₂ and Cl₂, each have a shift that is fitted to measured formation enthalpies.", "In our tests on fluorides of Cr and Co, the method favoured the metal's higher valence by about 0.2 eV per metal atom, which bears on the energy above the hull.", "A label such as F1 counts that element's sites, in the structure's order.", "The formation energy is relative to bcc Ba, hcp Mg, Mo's fitted energy and F₂'s fitted energy.", "Our list of phases has no other structure of this formula, so none was compared.", "The relaxed crystal is itself among the listed phases, one from the Materials Project.", "The gap in r²SCAN+U may be too narrow, but a U on Mo or W can also open a gap in a crystal that is really a metal.", "r²SCAN+U can choose the wrong magnetic order, or give one to a crystal that really has none."], "caution": "Some of these results are doubtful; see the notes after them.", "values": {"formation_energy_eV_per_atom": -3.554, "energy_above_hull_meV_per_atom": 0, "band_gap_eV": 5.1, "gap_is_direct": true, "least_direct_gap_eV": 5.1, "density_g_per_cm3": 4.71, "volume_Å3_per_atom": 13.76, "magnetic_order": "antiferromagnetic", "kind_of_order_is_decided_in_this_method": false, "net_moment_μB_per_formula_unit": 0.0, "dimensions_of_bonding": 3, "is_polar": false, "nearest_neighbours_Å": {"Mg–F": 1.91, "Mo–F": 2.03, "Ba–F": 2.61}, "neighbours": {"Ba": "12 F at 2.61 to 3.20 Å [BaF₁₂ anticuboctahedron]", "Mg": "6 F at 1.91 to 2.07 Å [MgF₆ octahedron, angles 81 to 99°]", "Mo": "6 F at 2.03 to 2.09 Å [MoF₆ octahedron, angles 80 to 98°]", "F1, F4 and F7": "1 Mg at 2.00 to 2.07 Å, 1 Mo at 2.08 to 2.09 Å and 2 Ba at 2.89 to 3.19 Å", "F2": "1 Mg at 1.91 Å and 2 Ba at 2.61 and 2.63 Å", "F3 and F5": "1 Mg at 1.95 to 1.97 Å, 1 Mo at 2.05 to 2.06 Å and 1 Ba at 2.98 to 3.20 Å", "F6": "1 Mo at 2.03 Å and 2 Ba at 2.68 and 2.70 Å"}, "shortest_distances_of_other_pairs_Å": {"Mg–Mo": 3.16, "Ba–Mg": 3.75, "Ba–Mo": 3.88}, "lowest_mixture_of_other_formulas": [{"formula": "BaMoF5", "space_group": "P2_12_12_1", "share_of_atoms": 0.7, "formation_energy_eV_per_atom": -3.42, "structure_is_by_analogy": true}, {"formula": "MgF2", "space_group": "P4_2/mnm", "share_of_atoms": 0.3, "formation_energy_eV_per_atom": -3.849, "structure_is_from": "the Materials Project"}], "energy_above_that_mixture_meV_per_atom": -5}, "structure": {"cell": {"a": 5.609, "b": 10.058, "c": 9.766, "beta": 92.7}, "sites": [["Ba", "4e", 0.2355, 0.174, 0.004], ["Mg", "4e", 0.1866, 0.6095, 0.8089], ["Mo", "4e", 0.3065, 0.6103, 0.1829], ["F", "4e", 0.0128, 0.7172, 0.2473], ["F", "4e", 0.1014, 0.5394, 0.6318], ["F", "4e", 0.1277, 0.061, 0.6232], ["F", "4e", 0.2432, 0.698, 0.9908], ["F", "4e", 0.3684, 0.0437, 0.3764], ["F", "4e", 0.394, 0.5408, 0.3738], ["F", "4e", 0.4732, 0.7142, 0.7461]], "relaxed_in": "r²SCAN+U (U = 2.7 eV on Mo)", "before_relaxation": {"source": "a calculated one from the Materials Project", "space_group": "P2_1/c", "cell": {"a": 5.745, "b": 10.225, "c": 9.938, "beta": 92.82}, "sites": [["Ba", "4e", 0.232, 0.1722, 0.0034], ["Mg", "4e", 0.1887, 0.6074, 0.8099], ["Mo", "4e", 0.3066, 0.6113, 0.1852], ["F", "4e", 0.0147, 0.7176, 0.25], ["F", "4e", 0.105, 0.5412, 0.6312], ["F", "4e", 0.1244, 0.059, 0.6257], ["F", "4e", 0.2391, 0.6958, 0.9921], ["F", "4e", 0.3684, 0.0466, 0.376], ["F", "4e", 0.3954, 0.5411, 0.376], ["F", "4e", 0.4729, 0.7132, 0.7496]]}}, "notes_on_the_results": {"notes": ["The lowest orders that were compared lie within 1 meV per magnetic atom of each other, so in this method the crystal would order only below about 10 K, if at all, unless other pairs of spins couple more strongly.", "Through its 12 F, Ba shares faces with 1 Mg and 1 Mo, edges with 4 Ba, 2 Mg and 2 Mo, and corners with 2 Ba, 3 Mg and 3 Mo. Through its 6 F, Mg shares a face with 1 Ba, edges with 2 Ba and 1 Mo, and corners with 3 Ba and 3 Mo. Through its 6 F, Mo shares a face with 1 Ba, edges with 2 Ba and 1 Mg, and corners with 3 Ba and 3 Mg.", "The magnetic order is undecided, since the lowest states are too close to rank with confidence.", "The gap depends on the order: in r²SCAN+U and on the same k-points, another state, with a net moment of 1.5 μB per formula unit, has a gap that is 0.06 eV narrower.", "Occupations of the d shells' natural orbitals, out of 1 for each spin, with U = 2.7 eV on Mo: Mo, majority 0.99 × 2, 0.98, 0.23, 0.22 and minority 0.20 × 2, 0.09 × 3.", "The band gap is direct, at the zone-boundary point k = (0.5, 0, 0). The valence bands are as high at the zone-boundary point k = (0.5, 0, −0.5), to within 0.01 eV. Here k is in the reciprocal axes of the conventional cell."]}, "run_times": {"relaxation_and_ground_state": ["The learned potential PET-MAD, first guess at the structure, which DFT may not use (40 atoms): 16 s on 4 vCPUs (AMD EPYC).", "r²SCAN+U single point, 20 runs (spin-polarised): from 12 s (40 atoms, 12 k-points, light settings) to 1.8 min (40 atoms, 72 k-points) on 16 vCPUs (AMD EPYC), summing to 9.1 min.", "r²SCAN+U single point (40 atoms, 12 k-points, light settings): 16 s on 4 vCPUs (AMD EPYC).", "r²SCAN+U relaxation (40 atoms, 16 k-points, spin-polarised, 5 steps): 31 s on 16 vCPUs (AMD EPYC).", "r²SCAN+U single point with band energies, 2 runs (40 atoms, 72 k-points, spin-polarised): 85 s (bands at 17 k-points) and 2.9 min (bands at 75 k-points) on 16 vCPUs (AMD EPYC).", "Together these used 3.7 vCPU-hours."]}}